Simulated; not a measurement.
{"title": "A matched pair for the selective deposition of Al₂O₃: AlEt₃, with BuSH as the inhibitor, on Cu(111) and on SiOCH", "precursor": "AlEt₃ [triethylaluminium]", "inhibitor": "BuSH [butanethiol]", "co-reactant": "H₂O [water]", "series": ["Selective deposition: each precursor, after BuSH [butanethiol], on two surfaces. The first is bare Cu(111), and the second is methylated amorphous SiO₂ (a model of SiOCH), with 2.8 Si–CH₃ and 1.4 OH per nm²"], "method": "Plane-wave PAW DFT, on periodic slabs. Learned potentials quenched any glass and proposed the poses and paths, and r²SCAN+rVV10 refined the lowest, so it gives the structures, bond lengths and charges. The other functionals' energies are single points on those structures, with hybrids only where the slab has a gap. A lower pose or path may exist, and only a few sorts of first reaction were searched. On a layer those were up to three sorts at what is left of the surface, and one attack on the inhibitor.", "known_errors": "Such calculations failed our test of whether they predict a measured selectivity. A kinetic rule, which we fixed beforehand, turned their energies into a call of growth on one surface, on the other, or with no selectivity. It was right for 22 of 50 published cases (44%), where always saying “no selectivity” is right for 25. Of the 25 selective cases it got 6 and had 3 backwards, and it called 9 of the other 25 selective. Where all the functionals agreed it was right for 19 of 38. On 24 further cases it got 11, as does that same guess. This tests the slabs, the energies and that rule together, and says nothing of any one energy's accuracy. The simpler comparisons of rates that are given here weren't tested themselves, and neither they nor the methods' agreement should be read as a forecast of whether or where a film grows. Each surface is one small, ideal patch, which is taken to stay as it is. A rate is that of the most reactive site that was found, however scarce, so a face with few such sites can seem as reactive as one with many. Steps, grain boundaries, dirt, later reactions, the precursor's decomposition in the gas and the growth of nuclei are left out, so a ratio of first steps' rates isn't a film's selectivity. This method's transition states missed our check against measurements: r²SCAN+rVV10 put 18 of 19, mostly of small molecules on silicon and metals, lower against the gas than experiments do, and was off by 0.38 eV on average (76% of their mean size, or 3.7 decades in a rate at 250 °C), and rev-vdW-DF2 by 0.30 eV (59%). A second check judged r²SCAN+rVV10's mean errors by pass marks that we fixed beforehand. Its measurements are mostly of small molecules, and its desorptions mostly of weakly bound ones, near 200 K. The 55 free-energy barriers to desorption from metals were 22% off, mostly too high, which passes, but is no better than guessing one value for all (rev-vdW-DF2 was 30% off, mostly too low, and misses). Without Au and Ag r²SCAN+rVV10's error is 32%, which would miss. The 31 on bare oxides and graphite were 18% off, which passes (rev-vdW-DF2 was 29% off, and misses). The 20 prefactors of desorption were 1.5 decades off, mostly too high, which only just passes, but is no better than guessing one value for all. The 16 free-energy barriers to a first reaction on metals were 26% off, mostly too low, which misses (rev-vdW-DF2 was 26% off, mostly too low, and misses). The 14 free-energy barriers to a layer's decomposition on metals were 51% off, mostly too high, which misses, and is no better than guessing one value for all (rev-vdW-DF2 was 50% off, and misses). The worst was four times too high, in a perfect layer that left its fragments no free site, and 3 more layers gave no value. The 10 chances that a precursor reacts at a collision were 4.2 decades off, too high in 8, which misses, and is no better than guessing one value for all (rev-vdW-DF2 was 4.0 decades off, too high in 8, and misses). About half of those references are our estimates from the dose that saturates a face, whereas the calculation is for its best site. The 12 chances that H₂ or CH₄ reacts at a collision with a metal were 1.6 decades off, too high in 12, which passes (rev-vdW-DF2 was 1.0 decades off, too high in 10, and passes). The 43 full layers' densities were 27% off, which misses. On metals the outcome was right for 42 of 43 molecules that react on heating, and 18 of 27 that leave whole, which misses. Another 5 of its slowest cases hadn't ended. No rate was checked for a precursor of Mo, Ru or Hf, on a native oxide, or for any precursor on a layer. The SiOCH slab may not be in its lowest form. ", "definitions": "Energies are electronic ones, in eV, with no zero-point term. A binding energy, a top and a reaction energy count from the surface and the molecule apart, and are negative where they lie lower. A reaction's top is its highest saddle, or what stands in for one, and its products may lie higher still. Its barrier is that top above the whole molecule's bound state, as it's given. No barrier was searched between that state and the gas or a path's start, so the desorption barrier is taken as the binding's size. A reaction's values are those of the site where its path was followed, and its product may lie lower at another. A table of the fastest reaction's rates takes each method's own fastest at each temperature. But on a layer each reaction's way in from the gas was followed too, and gives the top where it's the harder step. A layer's loss counts from the intact layer, with any co-reactant apart. It's that of one of the better-held molecules, so a weaker one may go sooner, and the last ones later. A method that has no value for it is given r²SCAN+rVV10's in the fates. Those and the uptakes are a freshly dosed layer's, before any co-reactant. A star marks what is bound to the surface, and ·H a molecule or ligand that has taken up a hydrogen.", "rates": {"about": "Rates are by transition-state theory, from each named method's energies on r²SCAN+rVV10's structures, with a value for each temperature. The spread is the range of the methods' logarithms. rev-vdW-DF2 and optB88-vdW are close kin, so their agreement shows little. Gases are ideal, with their translation, rigid rotation, symmetry number and spin. Calculated vibrations are r²SCAN+rVV10's harmonic ones, of the whole molecule and of the surface's light atoms that it engages. A small imaginary one counts as real, and any under 50 cm⁻¹ is raised to that. Estimated vibrations come from a rule of ours, which turns a gas's rigid motions into soft vibrations and is fitted to calculated ones, so their prefactors are only typical ones. On 919 calculated states, most of them outside that fit, it misses the free energy's thermal part by 12% on average (about 13-fold in a rate at 280 °C), and by far more with bulky ligands, so it's shifted to match a like calculated state where there is one. For a bulky precursor that is bonded or reacting on an insulator's layer, that shift instead comes from fits of ours to how tightly its structure is held, made on about 4,000 calculated states. With each face left out in turn, they miss those states' thermal part by 5% on average (about threefold in a rate at 250 °C). They're less sure in the most crowded states, and at a top that is no saddle. On a conductor's layer the same fits are used, and are less sure, since they were made on insulators. They're corrected there by half of their mean miss on the clean face, for that precursor or else for others. Every site is taken to cover 0.2 nm², to match the calculated one, to ignore its neighbours and to trap each molecule that strikes it while it's empty. Desorption follows from that by detailed balance. “At once” marks a constant over kT/h, about 10¹³ s⁻¹, where this theory fails and no spread is given. A reaction's rate is how fast an unreacted site is converted for good, if that were its only reaction. A product can fall back until its by-product leaves, or until a further step uses it up, which is assumed to take a second. Only the time that a site spends unreacted is counted, so a rate can exceed that step's. A layer's group that leaves as a molecule counts as lost only once it's in the gas. An H atom that splits off an arriving molecule on a metal is assumed not to return. The rate includes the wait for a molecule, so it can't exceed the collisions, and methods that all reach that limit may still differ on the barrier. Tunnelling, other conformers and a weakly bound molecule's free gliding are left out, so the spread isn't the whole error. These are single steps on an ideal face, and not rates of growth.", "celsius": [150, 250, 350], "pressures_Pa": {"precursor": 10, "inhibitor": 100, "co-reactant": 100}}, "surfaces": {"Cu(111)": {"is": "bare Cu(111)", "work_function_eV": {"r²SCAN+rVV10": 4.93}}, "SiOCH": {"is": "methylated amorphous SiO₂ (a model of SiOCH), with 2.8 Si–CH₃ and 1.4 OH per nm²", "note": "This is one patch of 1.5 nm² of one glass, whose sites differ from each other and from other patches'. It has strained small rings, and hollows about 5 Å deep. Its methyls are all on top, where a real low-k film also has them inside, and often pores.", "slab's_band_edges_from_the_vacuum_eV": {"r²SCAN+rVV10": {"highest_filled": -7.73, "lowest_empty": -1.43}, "HSE06-D3(BJ)": {"highest_filled": -8.57, "lowest_empty": -1.24}}}}, "precursor_on_the_clean_surfaces": {"Cu(111)": {"cell": "0.88 nm², 64 atoms before the gas, 4×4 k-points and 510 eV", "doubts": ["Some of these results are doubtful; see the notes after them."], "whole_molecule": {"held_by": "3 bonds between its Al and the face's Cu and 1 bond between its C and the face's Cu", "shortest_distances_Å": {"its Al to the face's Cu": 2.53, "its C to the face's Cu": 2.18}, "its_most_stretched_bond": "Al–C, by 11%", "binding_energy_eV": {"r²SCAN+rVV10": -1.45, "rev-vdW-DF2": -1.02, "optB88-vdW": -1.1, "spread": "0.43 eV (30%)"}, "vibrations": "calculated", "desorption": {"log10_prefactor_per_second_at_250_C": 18.4, "log10_rate_constant_per_second": {"r²SCAN+rVV10": [1.6, 4.8, 7.0], "rev-vdW-DF2": [6.7, 9.0, 10.5], "optB88-vdW": [5.8, 8.2, 9.8], "spread": [5.1, 4.2, 3.5]}}}, "fastest_reaction_by_r²SCAN+rVV10_at_250_C": {"equation": "AlEt₃ → C₆H₁₄Al* + H*, by C–H scission", "doubts": ["Some of these results are doubtful; see the notes after them."], "sort": "scission of one of its C–H bonds", "lengths_at_its_top_Å": {"C–H, parting": 2.58}, "bader_charge_of_the_gas's_atoms_at_its_end_e": -0.46, "barrier_eV": {"r²SCAN+rVV10": 0.97, "rev-vdW-DF2": 0.94, "optB88-vdW": 0.93, "spread": "0.04 eV (4%)"}, "reaction_energy_eV": {"r²SCAN+rVV10": -1.15, "rev-vdW-DF2": -0.59, "optB88-vdW": -0.58, "spread": "0.57 eV (50%)"}, "vibrations": "calculated", "log10_prefactor_per_second_at_250_C": 13.3, "notes_on_the_results": {"doubts": ["By r²SCAN+rVV10 at 250 °C its H could return within a second, so its rate holds only if that H is carried off.", "On its path the molecule comes near its periodic image, so the values include that contact.", "Its reaction energy is that of a lower form of the product, to which no way was calculated."]}}, "log10_rate_of_the_fastest_reaction_per_site_per_second": {"r²SCAN+rVV10": [3.3, 4.2, 3.7], "rev-vdW-DF2": [1.5, 1.0, 0.7], "optB88-vdW": [2.5, 1.8, 1.4], "spread": [1.8, 3.2, 3.0]}, "other_reactions": [{"equation": "AlEt₃ → AlEt₂* + Et*", "doubts": ["Some of these results are doubtful; see the notes after them."], "r²SCAN+rVV10": {"reaction_energy_eV": -1.42}, "notes_on_the_results": {"doubts": ["At 250 °C its product mostly falls back.", "On its path the molecule comes near its periodic image, so the values include that contact."]}}], "notes_on_the_results": {"doubts": ["The bound molecule comes within 2.8 Å of its periodic image, so its energy includes that contact."]}}, "SiOCH": {"cell": "1.45 nm², 109 atoms before the gas, 1×1 k-points and 540 eV", "whole_molecule": {"held_by": "1 bond between its Al and the face's O", "shortest_distances_Å": {"its Al to the face's O": 2.02}, "bader_charge_of_the_bound_molecule_e": 0.03, "binding_energy_eV": {"r²SCAN+rVV10": -1.1, "rev-vdW-DF2": -0.96, "optB88-vdW": -1.21, "HSE06-D3(BJ)": -1.16, "ωB97M-V": -1.13, "spread": "0.25 eV (23%)"}, "vibrations": "calculated", "desorption": {"log10_prefactor_per_second_at_250_C": 19.2, "log10_rate_constant_per_second": {"r²SCAN+rVV10": [7.3, 9.6, 11.1], "rev-vdW-DF2": [9.0, 11.0, 12.3], "optB88-vdW": [6.1, 8.6, 10.3], "HSE06-D3(BJ)": [6.6, 9.1, 10.7], "ωB97M-V": [7.0, 9.4, 10.9], "spread": [2.9, 2.4, 2.0]}}}, "fastest_reaction_by_r²SCAN+rVV10_at_250_C": {"equation": "O–H* + AlEt₃ → O–AlEt₂* + C₂H₆", "sort": "exchange of its Et with the face's O–H", "lengths_at_its_top_Å": {"O–H, parting": 1.1, "Al–C, parting": 2.08, "H–C, forming": 1.6, "Al–O, forming": 1.94}, "barrier_eV": {"r²SCAN+rVV10": 0.31, "rev-vdW-DF2": 0.27, "optB88-vdW": 0.29, "HSE06-D3(BJ)": 0.33, "ωB97M-V": 0.44, "spread": "0.17 eV (55%)"}, "top_eV": {"r²SCAN+rVV10": -0.79, "rev-vdW-DF2": -0.69, "optB88-vdW": -0.91, "HSE06-D3(BJ)": -0.83, "ωB97M-V": -0.69, "spread": "0.22 eV (28%)"}, "reaction_energy_with_the_by_product_in_the_gas_eV": {"r²SCAN+rVV10": -2.14, "rev-vdW-DF2": -2.04, "optB88-vdW": -2.21, "HSE06-D3(BJ)": -2.14, "ωB97M-V": -2.15, "spread": "0.17 eV (8%)"}, "the_same_with_the_product_settled_to_a_lower_form_which_the_rates_do_not_use_eV": {"r²SCAN+rVV10": -2.35, "rev-vdW-DF2": -2.25, "optB88-vdW": -2.47, "HSE06-D3(BJ)": -2.38, "ωB97M-V": -2.37, "spread": "0.22 eV (9%)"}, "desorption_barrier_of_the_by_product_eV": {"r²SCAN+rVV10": 0.47, "rev-vdW-DF2": 0.4, "optB88-vdW": 0.54, "HSE06-D3(BJ)": 0.48, "ωB97M-V": 0.49, "spread": "0.14 eV (30%)"}, "vibrations": "calculated", "log10_prefactor_per_second_at_250_C": 13.2}, "log10_rate_of_the_fastest_reaction_per_site_per_second": {"r²SCAN+rVV10": [4.4, 4.3, 4.1], "rev-vdW-DF2": [4.4, 4.2, 3.6], "optB88-vdW": [4.4, 4.3, 4.3], "HSE06-D3(BJ)": [4.4, 4.3, 4.2], "ωB97M-V": [4.4, 4.2, 3.6], "spread": [0.0, 0.1, 0.7]}}}, "inhibitor_on_the_clean_surfaces": {"Cu(111)": {"cell": "0.88 nm², 64 atoms before the gas, 4×4 k-points and 510 eV", "whole_molecule": {"held_by": "1 bond between its S and the face's Cu", "shortest_distances_Å": {"its S to the face's Cu": 2.34}, "bader_charge_of_the_bound_molecule_e": 0.05, "binding_energy_eV": {"r²SCAN+rVV10": -1.14, "rev-vdW-DF2": -0.9, "optB88-vdW": -1.0, "spread": "0.24 eV (21%)"}, "vibrations": "calculated", "desorption": {"log10_prefactor_per_second_at_250_C": 17.3, "log10_rate_constant_per_second": {"r²SCAN+rVV10": [4.6, 7.0, 8.7], "rev-vdW-DF2": [7.4, 9.3, 10.6], "optB88-vdW": [6.3, 8.4, 9.9], "spread": [2.8, 2.3, 1.9]}}}, "fastest_reaction_by_r²SCAN+rVV10_at_250_C": {"equation": "BuSH → SBu* + H*, by S–H scission", "doubts": ["Some of these results are doubtful; see the notes after them."], "sort": "scission of its S–H bond", "lengths_at_its_top_Å": {"S–H, parting": 1.67}, "bader_charge_of_the_gas's_atoms_at_its_end_e": -0.68, "barrier_eV": {"r²SCAN+rVV10": 0.41, "rev-vdW-DF2": 0.47, "optB88-vdW": 0.56, "spread": "0.15 eV (37%)"}, "reaction_energy_eV": {"r²SCAN+rVV10": -1.89, "rev-vdW-DF2": -1.42, "optB88-vdW": -1.44, "spread": "0.47 eV (25%)"}, "vibrations": "calculated", "log10_prefactor_per_second_at_250_C": 13.1, "notes_on_the_results": {"doubts": ["Its reaction energy is that of a lower form of the product, to which no way was calculated."]}}, "log10_rate_of_the_fastest_reaction_per_site_per_second": {"r²SCAN+rVV10": [5.4, 5.4, 5.3], "rev-vdW-DF2": [5.4, 5.2, 4.8], "optB88-vdW": [5.4, 5.2, 4.8], "spread": [0.0, 0.2, 0.5]}, "other_reactions": [{"equation": "BuSH → SH* + C₄H₉*", "doubts": ["Some of these results are doubtful; see the notes after them."], "r²SCAN+rVV10": {"reaction_energy_eV": -1.34}, "notes_on_the_results": {"doubts": ["At 250 °C its product mostly falls back.", "Its reaction energy is that of a lower form of the product, to which no way was calculated."]}}]}, "SiOCH": {"cell": "1.45 nm², 109 atoms before the gas, 1×1 k-points and 540 eV", "whole_molecule": {"held_by": "1 hydrogen bond between its S and the face's H and 1 hydrogen bond between its H and the face's O", "shortest_distances_Å": {"its S to the face's H": 2.22, "its H to the face's O": 2.27}, "bader_charge_of_the_bound_molecule_e": 0.06, "binding_energy_eV": {"r²SCAN+rVV10": -0.76, "rev-vdW-DF2": -0.75, "optB88-vdW": -0.96, "HSE06-D3(BJ)": -0.87, "ωB97M-V": -0.77, "spread": "0.21 eV (28%)"}, "vibrations": "calculated", "desorption": {"log10_prefactor_per_second_at_250_C": 16.9, "log10_rate_constant_per_second": {"r²SCAN+rVV10": [9.3, 10.8, 11.7], "rev-vdW-DF2": [9.4, 10.8, 11.8], "optB88-vdW": [6.8, 8.8, 10.1], "HSE06-D3(BJ)": [7.9, 9.6, 10.8], "ωB97M-V": [9.1, 10.6, 11.6], "spread": [2.6, 2.0, 1.7]}}}, "fastest_reaction_by_r²SCAN+rVV10_at_250_C": {"equation": "OH* + BuSH → SBu* + H₂O", "sort": "condensation of its S–H with the face's O–H group", "lengths_at_its_top_Å": {"S–H, parting": 1.76, "Si–O, parting": 1.8, "H–O, forming": 1.11, "Si–S, forming": 2.4}, "barrier_eV": {"r²SCAN+rVV10": 1.68, "rev-vdW-DF2": 1.66, "optB88-vdW": 1.78, "HSE06-D3(BJ)": 1.77, "ωB97M-V": 1.82, "spread": "0.16 eV (10%)"}, "top_eV": {"r²SCAN+rVV10": 0.92, "rev-vdW-DF2": 0.91, "optB88-vdW": 0.81, "HSE06-D3(BJ)": 0.89, "ωB97M-V": 1.05, "spread": "0.24 eV (26%)"}, "reaction_energy_with_the_by_product_in_the_gas_eV": {"r²SCAN+rVV10": 0.29, "rev-vdW-DF2": 0.25, "optB88-vdW": 0.14, "HSE06-D3(BJ)": 0.13, "ωB97M-V": 0.24, "spread": "0.16 eV (55%)"}, "desorption_barrier_of_the_by_product_eV": {"r²SCAN+rVV10": 0.32, "rev-vdW-DF2": 0.26, "optB88-vdW": 0.31, "HSE06-D3(BJ)": 0.26, "ωB97M-V": 0.28, "spread": "0.06 eV (19%)"}, "vibrations": "calculated and estimated", "log10_prefactor_per_second_at_250_C": 11.5}, "log10_rate_of_the_fastest_reaction_per_site_per_second": {"r²SCAN+rVV10": [-9.9, -9.6, -8.1], "rev-vdW-DF2": [-11.6, -9.5, -8.0], "optB88-vdW": [-9.2, -8.5, -7.2], "HSE06-D3(BJ)": [-8.3, -9.2, -7.8], "ωB97M-V": [-10.4, -10.2, -9.1], "spread": [3.3, 1.7, 1.9]}, "other_reactions": [{"equation": "BuSH → SBu* + H*, by S–H scission, opening one of the face's Si–O bonds", "r²SCAN+rVV10": {"reaction_energy_eV": -0.4}, "notes_on_the_results": {"doubts": ["At 250 °C its product mostly falls back."]}}]}}, "inhibitor_layers": {"Cu(111)": {"form": "a layer of C₄H₉S from BuSH, held by S–Cu bonds (BuSH → C₄H₉S* + ½ H₂)", "molecules_in_the_cell": 9, "molecules_per_nm2": 6.1, "height_Å": 7.9, "bonds_to_the_face": {"S–Cu": {"for_each_molecule": 3.0, "mean_Å": 2.31}}, "share_of_the_face_hidden_from_above": 0.97, "widest_opening_from_above_Å": 0.4, "widest_opening_with_one_missing_Å": 2.2, "energy_of_adding_the_first_eV": {"r²SCAN+rVV10": -1.59, "rev-vdW-DF2": -1.2, "optB88-vdW": -1.23, "spread": "0.39 eV (25%)"}, "loss_by_heat": {"equation": "C₄H₉S* → C₄H₉* + S*", "doubts": ["Some of these results are doubtful; see the notes after them."], "reaction_energy_eV": {"r²SCAN+rVV10": 1.39, "rev-vdW-DF2": 1.29, "optB88-vdW": 1.25, "spread": "0.14 eV (10%)"}, "vibrations": "calculated and estimated", "log10_rate_of_crossing_its_top_per_molecule_per_second": {"r²SCAN+rVV10": [-5.1, -1.6, 0.7], "rev-vdW-DF2": [-3.7, -0.5, 1.7], "optB88-vdW": [-3.4, -0.3, 1.9], "spread": [1.7, 1.3, 1.2]}, "notes_on_the_results": {"doubts": ["By r²SCAN+rVV10 at 250 °C its product mostly falls back, so its rate of crossing is an upper limit on its decomposing by this path.", "In C₄H₉S* → C₄H₉* + S* nothing was followed to the gas. Its products lie where the path ended, which may be far above their lowest places. So the molecule may decompose nearly as fast as it crosses that top."]}}, "loss_by_H₂O": {"equation": "C₄H₉S* + H₂O → BuSH + OH*", "doubts": ["Some of these results are doubtful; see the notes after them."], "reaction_energy_with_the_by_product_in_the_gas_eV": {"r²SCAN+rVV10": 1.75, "rev-vdW-DF2": 1.65, "optB88-vdW": 1.76, "spread": "0.11 eV (6%)"}, "the_same_with_the_product_settled_to_a_lower_form_which_the_rates_do_not_use_eV": {"r²SCAN+rVV10": 1.51, "rev-vdW-DF2": 1.42, "optB88-vdW": 1.52, "spread": "0.10 eV (7%)"}, "vibrations": "calculated", "notes_on_the_results": {"doubts": ["A stretch of its way has no located saddle, and a higher one may lie there.", "This is of H₂O's binding. No bound state of the whole molecule was found."]}}}, "SiOCH": {"no_layer": "No layer was built, since by r²SCAN+rVV10 the whole molecule leaves within a second even at 100 °C, and no reaction that was found would leave a lasting product within an hour at 1 kPa and up to 400 °C."}}, "precursor_on_a_full_layer": {"Cu(111)": {"note": "These take the layer as given, though r²SCAN+rVV10 doesn't show it to stay at 350 °C.", "cell": "1.48 nm², with 234 atoms in the slab and its layer, 2×2 k-points and a cutoff of 510 eV", "whole_molecule": {"held_by": "no bond or hydrogen bond, going by distances", "shortest_distances_Å": {"its Al to an inhibitor's H": 2.32}, "height_of_its_Al_above_the_undisturbed_layer's_highest_heavy_atom_Å": 3.1, "bader_charge_of_the_bound_molecule_e": 0.0, "binding_energy_eV": {"r²SCAN+rVV10": -0.49, "rev-vdW-DF2": -0.46, "optB88-vdW": -0.68, "spread": "0.22 eV (45%)"}, "vibrations": "estimated", "desorption": {"log10_rate_constant_per_second": {"r²SCAN+rVV10": ["at once", "at once", "at once"], "rev-vdW-DF2": ["at once", "at once", "at once"], "optB88-vdW": [10.7, 12.0, 12.9]}}}, "fastest_reaction_by_r²SCAN+rVV10_at_250_C": {"equation": "[C₄H₉S]* + AlEt₃ → Et* + [C₄H₉S]AlEt₂, where the inhibitor's group is in square brackets", "doubts": ["Its way in between the inhibitors wasn't followed all the way from the gas, and may have a higher point.", "Some of these results are doubtful; see the notes after them."], "sort": "an attack at the S that anchors the inhibitor, with a ligand going to the face's Cu", "lengths_at_its_top_Å": {"Al–C, parting": 2.32, "Al–S, forming": 2.26}, "barrier_eV": {"r²SCAN+rVV10": 2.21, "rev-vdW-DF2": 1.98, "optB88-vdW": 1.78, "spread": "0.43 eV (19%)"}, "reaction_energy_with_the_by_product_in_the_gas_eV": {"r²SCAN+rVV10": 1.05, "rev-vdW-DF2": 0.92, "optB88-vdW": 1.02, "spread": "0.13 eV (12%)"}, "vibrations": "estimated", "log10_prefactor_per_second_at_250_C": 9.6, "notes_on_the_results": {"doubts": ["Its saddle wasn't followed down to the reactants and the products.", "The surface without what leaves was built afresh from the undisturbed layer, which gave a lower form than the search's own. No path to that form was searched.", "The search drew one of the face's own Cu atoms 2.3 Å up, and the energies include that. No barrier to that was calculated.", "The search drew one of the face's own Cu atoms 2.1 Å up in the products, and the energies include that. No barrier to that was calculated."]}}, "log10_rate_of_the_fastest_reaction_per_site_per_second": {"r²SCAN+rVV10": [-24.9, -20.9, -18.1], "rev-vdW-DF2": [-22.5, -19.0, -16.5], "optB88-vdW": [-17.5, -14.9, -13.1], "spread": [7.4, 6.0, 5.0]}}}, "run_times": {"about": "Measured hours of all the calculations that this pair draws on, most of which other records share. A card is a GPU.", "programs": ["dft", "dft", "PET-MAD-S 1.6.0", "simple-dftd3 1.7"], "r²SCAN+rVV10": {"core_hours": 1696.3}, "rev-vdW-DF2": {"core_hours": 252.62}, "optB88-vdW": {"core_hours": 273.26}, "HSE06-D3(BJ)": {"core_hours": 7.92, "card_hours": 0.04}, "ωB97M-V": {"core_hours": 25.87, "card_hours": 0.07}, "searches, and other runs": {"core_hours": 832.34, "card_hours": 0.2}}}